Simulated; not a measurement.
{"formula": "Ca3In12Sn", "space_group": "P4/mmm", "property": "plasma frequency and Fermi velocity", "method": {"name": "r²SCAN", "program": "The DFT code and BoltzTraP2 26.3.1", "known_error": "In our tests on 28 metals, its plasma frequencies missed the measured ones by 13% in the median and were mostly too high, most of all in the magnets Fe and FeSn, at 1.7 and 2.6 times the measured."}, "notes": ["BoltzTraP2 interpolated the bands from 2436 irreducible k-points. The sums over the Fermi surface are at 300 K, without spin–orbit coupling. The plasma frequency is Drude's, unscreened. All electrons are taken to have one mean free path λ, which isn't calculated. Correlations that make electrons heavier are left out.", "The remaining notes are on the crystal's structure and ground state.", "r²SCAN puts grey tin, the reference for Sn, about 0.1 eV per atom too far below white tin, the metal (against the real difference in Mehl et al., arXiv:2010.07168). So a metal's formation energy can be about 0.1 eV too high for each Sn atom, as our fit to measured intermetallics also finds, with a wide scatter. That changes its energy above the hull only where elemental Sn is a competing phase."], "values": {"plasma_frequency_eV": 5.31, "rms_fermi_velocity_1e5_m_per_s": 8.25, "resistivity_times_mean_free_path_1e-16_ohm_m2": 15.3, "lowest_plasma_frequency_eV": 4.12, "highest_plasma_frequency_eV": 5.81, "resistivity_times_mean_free_path_along_best_axis_1e-16_ohm_m2": 13.1, "resistivity_times_mean_free_path_along_worst_axis_1e-16_ohm_m2": 23.4}, "structure": {"cell": {"a": 4.694, "c": 18.904}, "sites": [["Ca", "1a", 0, 0, 0], ["Ca", "2g", 0, 0, 0.2491], ["In", "1c", 0.5, 0.5, 0], ["In", "1d", 0.5, 0.5, 0.5], ["In", "2h", 0.5, 0.5, 0.244], ["In", "4i", 0, 0.5, 0.1243], ["In", "4i", 0, 0.5, 0.3748], ["Sn", "1b", 0, 0, 0.5]], "relaxed_in": "r²SCAN", "starting_structure": "a calculated one from the Alexandria database"}, "ground_state": {"method": "r²SCAN", "program": "dft", "energy_above_hull_meV_per_atom": 58, "magnetic_order": "none"}, "notes_on_the_results": {"notes": ["The plasma frequency is 5.81 eV in the ab plane and 4.12 along c, with a root mean square of 5.31. On their own k-mesh, these sums have 0.41 states per eV and atom at the Fermi level.", "The resistivity times λ is 13.1 × 10⁻¹⁶ Ω m² in the ab plane and 23.4 along c, with a harmonic mean of 15.3."]}, "run_times": {"this_property": ["r²SCAN single point with band energies, 12 runs (16 atoms, 144 k-points): from 9 s (bands at 30 k-points) to 2.0 min (bands at 320 k-points) on 16 vCPUs, summing to 11 min.", "BoltzTraP2, band interpolation and Boltzmann transport, 6 runs (16 atoms): from 4 s (10 bands, 30 irreducible k-points) to 51 s (11 bands, 2,436 irreducible k-points) on 4 vCPUs, summing to 94 s.", "Together these used 3.0 vCPU-hours."]}}